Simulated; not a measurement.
{"series": "Core levels after adsorption of MoO2Cl2 on metals with adsorbed O", "what_changes": "the metal, with its usual cover of O", "about": "These values are gathered from the members' own records, and the series may have further members that aren't given here. A pair of members is compared in the methods that have both. The methods disagree on it if two put it in opposite orders, each by more than any stated margin, and it's otherwise too close to tell if one is within that margin. Signs are counted likewise. A percentage is null where the mean size is within the margin. Agreement between methods doesn't show that they're right.", "quantities": [{"quantity": "Mo 3d5/2 binding energy from the Fermi level, in eV", "methods_and_checks": ["Plane-wave PAW DFT in VASP 6.6.1, as the difference of total energies with and without a core hole, corrected on a surface for the hole's periodic images. Each functional takes the same structure, which r²SCAN+rVV10 in our DFT code relaxed, mostly from a learned potential's proposal. Each element's binding energies are tied to one measured line, so the functionals' agreement on their size shows little, and it's their changes between members that test them. The runs have a frozen core, and on our test molecules r²SCAN's 2p shifts of Al, Si, P and S were on average 6 to 7% larger than all-electron PySCF's, by up to 0.6 eV, and some metals' were off by as large a share or more. A small shift whose initial- and final-state parts nearly cancel can be off by a larger one. A member with unlike atoms of an element gives the sort that its note names. Unless the quantity names an element, that atom can be of another element from one member to the next, as the one that binds comes first. Outside metals each face has its own zero, its vacuum level, so a change of binding energy between faces includes that of their potentials, and spectra wouldn't show it as it stands. Members can differ in their site and coverage, and their own records have the known errors."], "members": [{"member": "Mo(110), with half a layer of O in threefold hollows (2×1)", "note": "3d5/2 of Mo in MoO2Cl2, bonded to 2 O and 2 Cl, and to O and Mo of the surface; its own record has a doubt; its sort is unchecked against measurements", "r²SCAN": 229.84, "RPBE": 229.65, "PBEsol": 229.63}, {"member": "Ru(0001), with a quarter layer of O in hcp hollows (2×2)", "note": "3d5/2 of Mo in MoO2Cl2, bonded to 2 O and 2 Cl, and to O of the surface; its own record has a doubt; its sort is unchecked against measurements", "r²SCAN": 229.53, "RPBE": 229.33, "PBEsol": 229.3}, {"member": "Ir(111), with a quarter layer of O in fcc hollows (2×2)", "note": "3d5/2 of Mo in MoO2Cl2, bonded to 2 O and 2 Cl, and to O of the surface; its sort is unchecked against measurements", "r²SCAN": 230.22, "RPBE": 230.0, "PBEsol": 229.94}], "agreement": {"margin": 0.1, "all methods": {"on_each_member's_sign": {"agree": 3, "disagree": 0}, "on_each_pair's_order": {"agree": 3, "disagree": 0}}, "RPBE against r²SCAN": {"on_each_member's_sign": {"agree": 3, "disagree": 0}, "on_each_pair's_order": {"agree": 3, "disagree": 0}, "mean_difference": -0.203, "mean_absolute_difference_as_percent_of_the_mean_size": 0.1, "mean_absolute_difference_in_changes_between_members_as_percent_of_their_mean_size": 4.3}, "PBEsol against r²SCAN": {"on_each_member's_sign": {"agree": 3, "disagree": 0}, "on_each_pair's_order": {"agree": 3, "disagree": 0}, "mean_difference": -0.24, "mean_absolute_difference_as_percent_of_the_mean_size": 0.1, "mean_absolute_difference_in_changes_between_members_as_percent_of_their_mean_size": 10.1}}}, {"quantity": "shift from free MoO2Cl2's Mo bonded to 2 O and 2 Cl, in eV", "methods_and_checks": ["Plane-wave PAW DFT in VASP 6.6.1, as the difference of total energies with and without a core hole, corrected on a surface for the hole's periodic images. Each functional takes the same structure, which r²SCAN+rVV10 in our DFT code relaxed, mostly from a learned potential's proposal. Each element's binding energies are tied to one measured line, so the functionals' agreement on their size shows little, and it's their changes between members that test them. The runs have a frozen core, and on our test molecules r²SCAN's 2p shifts of Al, Si, P and S were on average 6 to 7% larger than all-electron PySCF's, by up to 0.6 eV, and some metals' were off by as large a share or more. A small shift whose initial- and final-state parts nearly cancel can be off by a larger one. A member with unlike atoms of an element gives the sort that its note names. Unless the quantity names an element, that atom can be of another element from one member to the next, as the one that binds comes first. Outside metals each face has its own zero, its vacuum level, so a change of binding energy between faces includes that of their potentials, and spectra wouldn't show it as it stands. Members can differ in their site and coverage, and their own records have the known errors."], "members": [{"member": "Mo(110), with half a layer of O in threefold hollows (2×1)", "note": "3d5/2 of Mo in MoO2Cl2, bonded to 2 O and 2 Cl, and to O and Mo of the surface; counted from free MoO2Cl2's Mo bonded to 2 O and 2 Cl; its own record has a doubt; its sort is unchecked against measurements", "r²SCAN": -4.68, "RPBE": -4.6, "PBEsol": -4.35}, {"member": "Ru(0001), with a quarter layer of O in hcp hollows (2×2)", "note": "3d5/2 of Mo in MoO2Cl2, bonded to 2 O and 2 Cl, and to O of the surface; counted from free MoO2Cl2's Mo bonded to 2 O and 2 Cl; its own record has a doubt; its sort is unchecked against measurements", "r²SCAN": -4.87, "RPBE": -4.8, "PBEsol": -4.54}, {"member": "Ir(111), with a quarter layer of O in fcc hollows (2×2)", "note": "3d5/2 of Mo in MoO2Cl2, bonded to 2 O and 2 Cl, and to O of the surface; counted from free MoO2Cl2's Mo bonded to 2 O and 2 Cl; its sort is unchecked against measurements", "r²SCAN": -3.68, "RPBE": -3.68, "PBEsol": -3.47}], "agreement": {"margin": 0.1, "all methods": {"on_each_member's_sign": {"agree": 3, "disagree": 0}, "on_each_pair's_order": {"agree": 3, "disagree": 0}}, "RPBE against r²SCAN": {"on_each_member's_sign": {"agree": 3, "disagree": 0}, "on_each_pair's_order": {"agree": 3, "disagree": 0}, "mean_difference": 0.05, "mean_absolute_difference_as_percent_of_the_mean_size": 1.1, "mean_absolute_difference_in_changes_between_members_as_percent_of_their_mean_size": 6.7}, "PBEsol against r²SCAN": {"on_each_member's_sign": {"agree": 3, "disagree": 0}, "on_each_pair's_order": {"agree": 3, "disagree": 0}, "mean_difference": 0.29, "mean_absolute_difference_as_percent_of_the_mean_size": 6.6, "mean_absolute_difference_in_changes_between_members_as_percent_of_their_mean_size": 10.1}}}, {"quantity": "O 1s binding energy from the Fermi level, in eV", "methods_and_checks": ["Plane-wave PAW DFT in VASP 6.6.1, as the difference of total energies with and without a core hole, corrected on a surface for the hole's periodic images. Each functional takes the same structure, which r²SCAN+rVV10 in our DFT code relaxed, mostly from a learned potential's proposal. Each element's binding energies are tied to one measured line, so the functionals' agreement on their size shows little, and it's their changes between members that test them. The runs have a frozen core, and on our test molecules r²SCAN's 2p shifts of Al, Si, P and S were on average 6 to 7% larger than all-electron PySCF's, by up to 0.6 eV, and some metals' were off by as large a share or more. A small shift whose initial- and final-state parts nearly cancel can be off by a larger one. A member with unlike atoms of an element gives the sort that its note names. Unless the quantity names an element, that atom can be of another element from one member to the next, as the one that binds comes first. Outside metals each face has its own zero, its vacuum level, so a change of binding energy between faces includes that of their potentials, and spectra wouldn't show it as it stands. Members can differ in their site and coverage, and their own records have the known errors."], "members": [{"member": "Mo(110), with half a layer of O in threefold hollows (2×1)", "note": "1s of O in MoO2Cl2, bonded to Mo, and to 3 Mo of the surface; its own record has a doubt; its sort is unchecked against measurements", "r²SCAN": 530.71, "RPBE": 530.77, "PBEsol": 531.02}, {"member": "Ru(0001), with a quarter layer of O in hcp hollows (2×2)", "note": "1s of O in MoO2Cl2, bonded to Mo, and to 2 Ru of the surface; its sort is unchecked against measurements", "r²SCAN": 529.8, "RPBE": 529.89, "PBEsol": 530.13}, {"member": "Ir(111), with a quarter layer of O in fcc hollows (2×2)", "note": "1s of O in MoO2Cl2, bonded to Mo, and to Ir of the surface; its sort is unchecked against measurements", "r²SCAN": 529.77, "RPBE": 529.84, "PBEsol": 530.02}], "agreement": {"margin": 0.1, "all methods": {"on_each_member's_sign": {"agree": 3, "disagree": 0}, "on_each_pair's_order": {"agree": 2, "disagree": 0, "too_close_to_tell": 1}}, "RPBE against r²SCAN": {"on_each_member's_sign": {"agree": 3, "disagree": 0}, "on_each_pair's_order": {"agree": 2, "disagree": 0, "too_close_to_tell": 1}, "mean_difference": 0.0733, "mean_absolute_difference_as_percent_of_the_mean_size": 0.0, "mean_absolute_difference_in_changes_between_members_as_percent_of_their_mean_size": 3.2}, "PBEsol against r²SCAN": {"on_each_member's_sign": {"agree": 3, "disagree": 0}, "on_each_pair's_order": {"agree": 2, "disagree": 0, "too_close_to_tell": 1}, "mean_difference": 0.297, "mean_absolute_difference_as_percent_of_the_mean_size": 0.1, "mean_absolute_difference_in_changes_between_members_as_percent_of_their_mean_size": 8.5}}}, {"quantity": "shift from free MoO2Cl2's O bonded to Mo, in eV", "methods_and_checks": ["Plane-wave PAW DFT in VASP 6.6.1, as the difference of total energies with and without a core hole, corrected on a surface for the hole's periodic images. Each functional takes the same structure, which r²SCAN+rVV10 in our DFT code relaxed, mostly from a learned potential's proposal. Each element's binding energies are tied to one measured line, so the functionals' agreement on their size shows little, and it's their changes between members that test them. The runs have a frozen core, and on our test molecules r²SCAN's 2p shifts of Al, Si, P and S were on average 6 to 7% larger than all-electron PySCF's, by up to 0.6 eV, and some metals' were off by as large a share or more. A small shift whose initial- and final-state parts nearly cancel can be off by a larger one. A member with unlike atoms of an element gives the sort that its note names. Unless the quantity names an element, that atom can be of another element from one member to the next, as the one that binds comes first. Outside metals each face has its own zero, its vacuum level, so a change of binding energy between faces includes that of their potentials, and spectra wouldn't show it as it stands. Members can differ in their site and coverage, and their own records have the known errors."], "members": [{"member": "Mo(110), with half a layer of O in threefold hollows (2×1)", "note": "1s of O in MoO2Cl2, bonded to Mo, and to 3 Mo of the surface; counted from free MoO2Cl2's O bonded to Mo; its own record has a doubt; its sort is unchecked against measurements", "r²SCAN": -2.59, "RPBE": -2.58, "PBEsol": -2.29}, {"member": "Ru(0001), with a quarter layer of O in hcp hollows (2×2)", "note": "1s of O in MoO2Cl2, bonded to Mo, and to 2 Ru of the surface; counted from free MoO2Cl2's O bonded to Mo; its sort is unchecked against measurements", "r²SCAN": -3.38, "RPBE": -3.33, "PBEsol": -3.03}, {"member": "Ir(111), with a quarter layer of O in fcc hollows (2×2)", "note": "1s of O in MoO2Cl2, bonded to Mo, and to Ir of the surface; counted from free MoO2Cl2's O bonded to Mo; its sort is unchecked against measurements", "r²SCAN": -2.91, "RPBE": -2.94, "PBEsol": -2.71}], "agreement": {"margin": 0.1, "all methods": {"on_each_member's_sign": {"agree": 3, "disagree": 0}, "on_each_pair's_order": {"agree": 3, "disagree": 0}}, "RPBE against r²SCAN": {"on_each_member's_sign": {"agree": 3, "disagree": 0}, "on_each_pair's_order": {"agree": 3, "disagree": 0}, "mean_difference": 0.01, "mean_absolute_difference_as_percent_of_the_mean_size": 1.0, "mean_absolute_difference_in_changes_between_members_as_percent_of_their_mean_size": 10.1}, "PBEsol against r²SCAN": {"on_each_member's_sign": {"agree": 3, "disagree": 0}, "on_each_pair's_order": {"agree": 3, "disagree": 0}, "mean_difference": 0.283, "mean_absolute_difference_as_percent_of_the_mean_size": 9.6, "mean_absolute_difference_in_changes_between_members_as_percent_of_their_mean_size": 19.0}}}, {"quantity": "Cl 2p3/2 binding energy from the Fermi level, in eV", "methods_and_checks": ["Plane-wave PAW DFT in VASP 6.6.1, as the difference of total energies with and without a core hole, corrected on a surface for the hole's periodic images. Each functional takes the same structure, which r²SCAN+rVV10 in our DFT code relaxed, mostly from a learned potential's proposal. Each element's binding energies are tied to one measured line, so the functionals' agreement on their size shows little, and it's their changes between members that test them. The runs have a frozen core, and on our test molecules r²SCAN's 2p shifts of Al, Si, P and S were on average 6 to 7% larger than all-electron PySCF's, by up to 0.6 eV, and some metals' were off by as large a share or more. A small shift whose initial- and final-state parts nearly cancel can be off by a larger one. A member with unlike atoms of an element gives the sort that its note names. Unless the quantity names an element, that atom can be of another element from one member to the next, as the one that binds comes first. Outside metals each face has its own zero, its vacuum level, so a change of binding energy between faces includes that of their potentials, and spectra wouldn't show it as it stands. Members can differ in their site and coverage, and their own records have the known errors."], "members": [{"member": "Mo(110), with half a layer of O in threefold hollows (2×1)", "note": "2p3/2 of Cl in MoO2Cl2, bonded to Mo; its own record has a doubt; its sort is unchecked against measurements", "r²SCAN": 197.91, "RPBE": 198.01, "PBEsol": 198.04}, {"member": "Ru(0001), with a quarter layer of O in hcp hollows (2×2)", "note": "2p3/2 of Cl in MoO2Cl2, bonded to Mo, and to Ru of the surface; its sort is unchecked against measurements", "r²SCAN": 198.37, "RPBE": 198.41, "PBEsol": 198.44}, {"member": "Ir(111), with a quarter layer of O in fcc hollows (2×2)", "note": "2p3/2 of Cl in MoO2Cl2, bonded to Mo, and to Ir of the surface; its sort is unchecked against measurements", "r²SCAN": 198.3, "RPBE": 198.38, "PBEsol": 198.43}], "agreement": {"margin": 0.1, "all methods": {"on_each_member's_sign": {"agree": 3, "disagree": 0}, "on_each_pair's_order": {"agree": 2, "disagree": 0, "too_close_to_tell": 1}}, "RPBE against r²SCAN": {"on_each_member's_sign": {"agree": 3, "disagree": 0}, "on_each_pair's_order": {"agree": 2, "disagree": 0, "too_close_to_tell": 1}, "mean_difference": 0.0733, "mean_absolute_difference_as_percent_of_the_mean_size": 0.0, "mean_absolute_difference_in_changes_between_members_as_percent_of_their_mean_size": 13.0}, "PBEsol against r²SCAN": {"on_each_member's_sign": {"agree": 3, "disagree": 0}, "on_each_pair's_order": {"agree": 2, "disagree": 0, "too_close_to_tell": 1}, "mean_difference": 0.11, "mean_absolute_difference_as_percent_of_the_mean_size": 0.1, "mean_absolute_difference_in_changes_between_members_as_percent_of_their_mean_size": 13.0}}}, {"quantity": "shift from free MoO2Cl2's Cl bonded to Mo, in eV", "methods_and_checks": ["Plane-wave PAW DFT in VASP 6.6.1, as the difference of total energies with and without a core hole, corrected on a surface for the hole's periodic images. Each functional takes the same structure, which r²SCAN+rVV10 in our DFT code relaxed, mostly from a learned potential's proposal. Each element's binding energies are tied to one measured line, so the functionals' agreement on their size shows little, and it's their changes between members that test them. The runs have a frozen core, and on our test molecules r²SCAN's 2p shifts of Al, Si, P and S were on average 6 to 7% larger than all-electron PySCF's, by up to 0.6 eV, and some metals' were off by as large a share or more. A small shift whose initial- and final-state parts nearly cancel can be off by a larger one. A member with unlike atoms of an element gives the sort that its note names. Unless the quantity names an element, that atom can be of another element from one member to the next, as the one that binds comes first. Outside metals each face has its own zero, its vacuum level, so a change of binding energy between faces includes that of their potentials, and spectra wouldn't show it as it stands. Members can differ in their site and coverage, and their own records have the known errors."], "members": [{"member": "Mo(110), with half a layer of O in threefold hollows (2×1)", "note": "2p3/2 of Cl in MoO2Cl2, bonded to Mo; counted from free MoO2Cl2's Cl bonded to Mo; its own record has a doubt; its sort is unchecked against measurements", "r²SCAN": -3.54, "RPBE": -3.51, "PBEsol": -3.38}, {"member": "Ru(0001), with a quarter layer of O in hcp hollows (2×2)", "note": "2p3/2 of Cl in MoO2Cl2, bonded to Mo, and to Ru of the surface; counted from free MoO2Cl2's Cl bonded to Mo; its sort is unchecked against measurements", "r²SCAN": -2.97, "RPBE": -2.99, "PBEsol": -2.82}, {"member": "Ir(111), with a quarter layer of O in fcc hollows (2×2)", "note": "2p3/2 of Cl in MoO2Cl2, bonded to Mo, and to Ir of the surface; counted from free MoO2Cl2's Cl bonded to Mo; its sort is unchecked against measurements", "r²SCAN": -2.53, "RPBE": -2.57, "PBEsol": -2.41}], "agreement": {"margin": 0.1, "all methods": {"on_each_member's_sign": {"agree": 3, "disagree": 0}, "on_each_pair's_order": {"agree": 3, "disagree": 0}}, "RPBE against r²SCAN": {"on_each_member's_sign": {"agree": 3, "disagree": 0}, "on_each_pair's_order": {"agree": 3, "disagree": 0}, "mean_difference": -0.01, "mean_absolute_difference_as_percent_of_the_mean_size": 1.0, "mean_absolute_difference_in_changes_between_members_as_percent_of_their_mean_size": 6.9}, "PBEsol against r²SCAN": {"on_each_member's_sign": {"agree": 3, "disagree": 0}, "on_each_pair's_order": {"agree": 3, "disagree": 0}, "mean_difference": 0.143, "mean_absolute_difference_as_percent_of_the_mean_size": 4.8, "mean_absolute_difference_in_changes_between_members_as_percent_of_their_mean_size": 4.0}}}, {"quantity": "shift from the substrate's own line, of a surface atom that the species has changed, in eV", "methods_and_checks": ["Plane-wave PAW DFT in VASP 6.6.1, as the difference of total energies with and without a core hole, corrected on a surface for the hole's periodic images. Each functional takes the same structure, which r²SCAN+rVV10 in our DFT code relaxed, mostly from a learned potential's proposal. Each element's binding energies are tied to one measured line, so the functionals' agreement on their size shows little, and it's their changes between members that test them. The runs have a frozen core, and on our test molecules r²SCAN's 2p shifts of Al, Si, P and S were on average 6 to 7% larger than all-electron PySCF's, by up to 0.6 eV, and some metals' were off by as large a share or more. A small shift whose initial- and final-state parts nearly cancel can be off by a larger one. A member with unlike atoms of an element gives the sort that its note names. Unless the quantity names an element, that atom can be of another element from one member to the next, as the one that binds comes first. Outside metals each face has its own zero, its vacuum level, so a change of binding energy between faces includes that of their potentials, and spectra wouldn't show it as it stands. Members can differ in their site and coverage, and their own records have the known errors."], "members": [{"member": "Mo(110), with half a layer of O in threefold hollows (2×1)", "note": "3d5/2 of surface Mo bonded to O and 10 Mo, and to O and Mo of the species; its own record has a doubt; its sort is unchecked against measurements", "r²SCAN": 0.03, "RPBE": 0.02, "PBEsol": 0.01}, {"member": "Ru(0001), with a quarter layer of O in hcp hollows (2×2)", "note": "3d5/2 of surface Ru bonded to O and 9 Ru, and to O of the species; its sort is unchecked against measurements", "r²SCAN": 0.19, "RPBE": 0.15, "PBEsol": 0.15}, {"member": "Ir(111), with a quarter layer of O in fcc hollows (2×2)", "note": "4f7/2 of surface Ir bonded to 9 Ir, and to O of the species; its sort is unchecked against measurements", "r²SCAN": 0.12, "RPBE": 0.11, "PBEsol": 0.11}], "agreement": {"margin": 0.1, "all methods": {"on_each_member's_sign": {"agree": 2, "disagree": 0, "too_close_to_tell": 1}, "on_each_pair's_order": {"agree": 1, "disagree": 0, "too_close_to_tell": 2}}, "RPBE against r²SCAN": {"on_each_member's_sign": {"agree": 2, "disagree": 0, "too_close_to_tell": 1}, "on_each_pair's_order": {"agree": 1, "disagree": 0, "too_close_to_tell": 2}, "mean_difference": -0.02, "mean_absolute_difference_as_percent_of_the_mean_size": 17.6, "mean_absolute_difference_in_changes_between_members_as_percent_of_their_mean_size": 18.8}, "PBEsol against r²SCAN": {"on_each_member's_sign": {"agree": 2, "disagree": 0, "too_close_to_tell": 1}, "on_each_pair's_order": {"agree": 1, "disagree": 0, "too_close_to_tell": 2}, "mean_difference": -0.0233, "mean_absolute_difference_as_percent_of_the_mean_size": 20.6, "mean_absolute_difference_in_changes_between_members_as_percent_of_their_mean_size": 18.8}}}]}